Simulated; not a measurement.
{"subject": "Segregation of P in place of Si to the (211) twin boundary of MoSi2 (C11b)", "series": ["Guests in place of Si at the (211) twin boundary of MoSi2 (C11b), in which the guest changes", "P in place of Si at the grain boundaries of MoSi2 (C11b), in which the boundary changes"], "method": "Plane-wave PAW r²SCAN, at a cutoff of 450 eV, with no spin–orbit coupling, zero-point energy or entropy. The periodic cell has 162 sites and one guest for every 0.85 nm² of the boundary, 8.4 Å from its images. Its size is fixed, and its second boundary, whose atoms are held, is 12.9 Å away. The learned potential PET-MAD proposed forms at the boundary from 46 starts. r²SCAN relaxed 6 of those forms, mostly the likeliest to be lowest. The perfect crystal, in a cell of 81 sites, was searched likewise. Throughout, the perfect crystal included, the guest replaces one Si atom. It may prefer another sort of site, which isn't compared here. A guest beside a vacancy wasn't tried, and a large one may lie lower there. Relaxations ran to 0.015 eV/Å, looser than the program's default, on 4 k-points with a Gaussian smearing of 0.25 eV. Each energy is a single point on 27 k-points, at a smearing of 0.15 eV, with a search for lower electronic states, extrapolated to no smearing. In those the program solves a few k-points and interpolates to the rest, which isn't its default, and the search's trials take a coarser mesh. The other cells' meshes are about as dense. The other methods are such single points on r²SCAN's lowest structures, scaled to their own volume of MoSi2: PBEsol (300 eV, lengths × 0.9978) and RPBE (300 eV, lengths × 1.0101). Neighbours are an element's atoms up to 1.25 times as far as its nearest. A segregation energy is a form's energy less that of the guest's lowest form in the perfect crystal, so a negative one means that the boundary binds it. The perfect crystal's lowest form was also relaxed in r²SCAN in a cell of 432 sites. That changes its lowest energy by -0.05 eV in r²SCAN, -0.05 eV in PBEsol and -0.05 eV in RPBE, and the segregation energies count from there. Whether the guest would dissolve or precipitate isn't tested.", "known_errors": "In our tests on 6 cases in conducting compounds, twice the area moved the lowest segregation energy by 0.03 eV on average (3% of the mean size, and at most 0.05 eV), and the change in the work of separation by 0.02 eV on average (2% of the mean size, and at most 0.03 eV). Harder searches on other potentials found a form over 0.05 eV lower, in the bulk or at the boundary, in 1 of 20 random cases, and on the faces in 1 of 20. The wider cells were of NiAl, RuAl and TiN, the searches were in those, ZrN and TaN, and neither had a silicide or an antisite. In MoSi2 and WSi2 a defect's energy can converge slowly with the cell's size. So a weak binding's sign may differ at a lower coverage. ", "lab_check": "Too few measurements could be compared to pass or fail our segregation energies in conducting compounds. Against the only one, a loosely measured free energy in NiAl, r²SCAN bound the guest too strongly, by 438% of the measured size.", "clean_boundary": {"method": "r²SCAN", "crystal": "C11b", "disorientation_deg": 42.11, "energy_J_m2": 1.551, "excess_volume_A": 0.22, "work_of_separation_J_m2": 3.24, "roomiest_hole_radius_A": 2.23, "roomiest_hole_radius_in_the_bulk_A": 1.73, "repeat_in_coincidence_cells": 1, "found_by": "A search of 886 trials on interatomic potentials, ranked by the learned PET-MAD, varied the grains' slide, the boundary's number of atoms and its repeat, at the crystal's composition. r²SCAN relaxed the lowest candidates, and this is the lowest of those that ended soundly, or the simplest that ties with it."}, "in_the_perfect_crystal": [{"form": "in place of Si", "r²SCAN": {"site_without_the_guest": {"neighbours": "9 Si at a mean 2.88 Å and 5 Mo at a mean 2.60 Å", "Voronoi_volume_A3": 13.4}, "guest_to_neighbours_A": {"Mo": [2.56, 2.56, 2.56, 2.56, 2.63], "Si": [2.59, 2.67, 2.67, 2.67, 2.67, 3.22, 3.22, 3.22, 3.22]}, "guest_Voronoi_volume_A3": 13.4, "largest_move_of_the_host_A": 0.05, "guest_Bader_charge_e": -0.76}}], "at_the_boundary": [{"form": "in place of Si, 1.2 Å from the plane", "such_places_per_nm2": 7.03, "r²SCAN": {"site_without_the_guest": {"neighbours": "7 Si at a mean 2.73 Å and 4 Mo at a mean 2.59 Å", "Voronoi_volume_A3": 13.9}, "guest_to_neighbours_A": {"Si": [2.29, 2.57, 2.63, 2.73, 2.77], "Mo": [2.47, 2.57, 2.61, 2.68]}, "guest_Voronoi_volume_A3": 13.8, "largest_move_of_the_host_A": 0.11, "guest_Bader_charge_e": -1.02, "segregation_energy_eV": -0.35}}, {"form": "in place of Si, on the plane (the tightest site)", "such_places_per_nm2": 3.51, "r²SCAN": {"site_without_the_guest": {"neighbours": "5 Si at a mean 2.58 Å and 4 Mo at a mean 2.48 Å", "Voronoi_volume_A3": 13.2}, "guest_to_neighbours_A": {"Mo": [2.4, 2.41, 2.41, 2.5], "Si": [2.41, 2.41, 2.64, 2.82, 2.82]}, "guest_Voronoi_volume_A3": 13.0, "largest_move_of_the_host_A": 0.08, "guest_Bader_charge_e": -0.98, "segregation_energy_eV": -0.29}}, {"form": "in place of Si, 2.5 Å from the plane", "such_places_per_nm2": 7.03, "r²SCAN": {"site_without_the_guest": {"neighbours": "8 Si at a mean 2.84 Å and 5 Mo at a mean 2.63 Å", "Voronoi_volume_A3": 13.9}, "guest_to_neighbours_A": {"Mo": [2.53, 2.55, 2.55, 2.63, 2.7], "Si": [2.58, 2.64, 2.68, 2.69, 2.81, 3.11, 3.19, 3.22]}, "guest_Voronoi_volume_A3": 13.9, "largest_move_of_the_host_A": 0.05, "guest_Bader_charge_e": -0.75, "segregation_energy_eV": -0.03}}, {"form": "in place of Si, 3.4 Å from the plane", "such_places_per_nm2": 7.03, "r²SCAN": {"site_without_the_guest": {"neighbours": "5 Si at a mean 2.58 Å and 5 Mo at a mean 2.60 Å", "Voronoi_volume_A3": 13.2}, "guest_to_neighbours_A": {"Mo": [2.52, 2.54, 2.56, 2.57, 2.62], "Si": [2.53, 2.58, 2.63, 2.65, 2.69]}, "guest_Voronoi_volume_A3": 13.1, "largest_move_of_the_host_A": 0.05, "guest_Bader_charge_e": -0.79, "segregation_energy_eV": -0.02}}, {"form": "in place of Si, on the plane (the roomiest site)", "such_places_per_nm2": 3.51, "r²SCAN": {"site_without_the_guest": {"neighbours": "5 Si at a mean 2.67 Å and 6 Mo at a mean 2.85 Å", "Voronoi_volume_A3": 15.3}, "guest_to_neighbours_A": {"Mo": [2.59, 2.59, 2.69, 2.76], "Si": [2.63, 2.66, 2.66, 2.76, 2.76, 3.2, 3.2]}, "guest_Voronoi_volume_A3": 15.4, "largest_move_of_the_host_A": 0.06, "guest_Bader_charge_e": -0.62, "segregation_energy_eV": 0.02}}, {"form": "in place of Si, 2.0 Å from the plane", "such_places_per_nm2": 7.03, "r²SCAN": {"site_without_the_guest": {"neighbours": "5 Si at a mean 2.57 Å and 5 Mo at a mean 2.61 Å", "Voronoi_volume_A3": 13.3}, "guest_to_neighbours_A": {"Si": [2.4, 2.61, 2.66, 2.68, 2.69], "Mo": [2.53, 2.54, 2.58, 2.61, 2.62]}, "guest_Voronoi_volume_A3": 13.3, "largest_move_of_the_host_A": 0.05, "guest_Bader_charge_e": -0.86, "segregation_energy_eV": 0.03}}], "lowest_form": {"segregation_energy_eV": {"r²SCAN": -0.35, "PBEsol": -0.34, "RPBE": -0.36}, "agreement": "The methods agree on the sign. In r²SCAN, PBEsol and RPBE the boundary binds the guest. They span 0.02 eV, or 6% of the largest."}, "cohesion": {"method": "The cell is parted at the weakest cut that was found for the clean boundary (others may be as weak) by 13 Å of vacuum, with a dipole correction, and relaxed. The change in the work of separation is the guest's energy on the faces less that in its lowest form at the boundary (Rice and Wang's measure), so a positive one strengthens it and a negative one embrittles it. This is ideal brittle parting, with no plasticity, and it matters only as far as the guest gathers there. r²SCAN relaxed 3 of the potential's forms on the faces.", "lab_check": "Too few measurements could be compared to pass or fail our changes to cohesion in conducting compounds. r²SCAN had the right sign for 0 of 2 guests that mechanical tests find to strengthen NiAl's boundaries, or for 2 of 2 with the guest left where the cut finds it. No other compound was checked.", "with_the_guest_in_its_lowest_form_on_or_just_under_either_face": {"form": "in place of Si, in the outermost plane of a face that ends in Mo and Si", "r²SCAN": {"site_without_the_guest": {"neighbours": "3 Si at a mean 2.68 Å and 3 Mo at a mean 2.57 Å"}, "guest_to_neighbours_A": {"Si": [2.43, 2.58], "Mo": [2.45, 2.5, 2.63]}, "largest_move_of_the_host_A": 0.04, "guest_Bader_charge_e": -0.77, "change_in_work_function_eV": -0.01, "segregation_energy_eV": -1.2}, "change_in_work_of_separation_eV_per_guest": {"r²SCAN": -0.84, "PBEsol": -0.7, "RPBE": -0.75}, "at_this_coverage": {"r²SCAN": {"J_m2": -0.16, "percent_of_the_clean_work": -4.9}}, "agreement": "The methods agree on the sign. In r²SCAN, PBEsol and RPBE it lowers the work of separation of the boundary. They span 0.14 eV, or 17% of the largest."}, "with_the_guest_left_where_that_cut_finds_it": "the same form"}, "structure": {"about": "The lowest form at the boundary, relaxed in r²SCAN, in Å, from the guest outwards. The boundary is normal to z.", "cell": [[9.307, 3.974, 0.0], [-2.864, 7.948, 0.0], [0.0, 0.0, 25.791]], "atoms": "P 0.00 0.00 0.00; Si -0.02 0.03 2.29; Mo 0.72 -1.58 -1.75; Si 0.76 0.96 -2.26; Mo -2.14 -1.37 -0.41; Mo 0.00 2.58 -0.40; Si -2.17 1.23 -0.85; Mo 2.11 -1.19 1.14; Si 1.87 1.59 1.21; Si -0.33 -2.46 1.24; Si -1.43 -0.47 -2.70; Si 2.86 -0.21 -1.28; Si -3.13 0.30 1.16; Mo -0.02 2.60 2.72; Mo -2.19 -1.39 2.73; Si -1.39 -3.00 -2.26; Si -2.16 1.22 3.15; Mo -1.42 2.10 -3.17; Si 2.88 -2.75 -0.83; Mo 2.89 2.35 -1.79; Mo -2.94 2.78 1.16; Si 4.05 0.28 1.15; Si 1.88 -3.69 1.14; Si 1.43 -0.75 -4.08; Si 0.70 -4.19 -1.28; Mo 0.71 -1.62 4.07; Si 0.72 3.49 -2.68; Si -2.11 -3.96 -0.07; Si -4.32 -0.22 -1.28; Si 2.19 3.98 -0.06; Si 2.82 -0.22 3.58; Si 0.73 0.95 4.56; Si 2.85 -2.75 3.14; Si -2.14 -3.97 2.39; Mo -0.71 -2.14 -4.59; Si 2.17 3.99 2.38; Si -0.70 0.44 -5.06; Mo -3.57 -1.88 -3.17; Si 1.45 -3.28 -3.67; Mo 3.59 -1.88 -3.17; Mo 1.44 1.83 -4.59; Si -4.28 -2.75 -0.83; Si -3.57 0.69 -3.67; Si 3.59 0.69 -3.67; Mo 4.23 2.78 1.16; Mo -4.27 2.36 -1.79; Si -1.45 -0.48 5.00; Mo 5.02 -1.39 -0.41; Mo 2.86 2.35 4.09; Si 0.68 -4.19 3.60; Si -4.34 -0.22 3.61; Si -1.42 -3.01 4.58; Si -5.33 1.57 1.17; Mo 5.00 -1.39 2.73; Si -4.31 -2.76 3.16; Mo -1.44 2.10 5.49; Si 0.70 3.49 5.00; Si 2.90 4.94 -2.26; Si -0.71 -4.72 -4.09; Si -2.86 -1.00 -5.52; Si -0.71 2.97 -5.52; Si -3.57 -4.45 -2.69; Si 3.58 3.23 -4.09; Mo -4.29 2.35 4.10; Si 1.42 -0.75 6.40; Mo 2.16 -2.40 -5.98; Si -2.85 -3.53 -5.06; Mo 3.57 -1.88 5.48; Mo -2.85 1.58 -5.98; Mo -3.59 -1.88 5.49; Si 2.16 0.18 -6.48; Si 1.44 4.41 -5.05; Si 1.43 -3.28 5.97; Si 3.58 0.68 5.98; Si -3.58 0.68 5.98; Si 0.00 -1.25 -6.91; Si 4.30 -1.00 -5.52; Mo -0.72 -2.14 6.90; Mo 1.42 1.83 6.90; Si 2.88 4.93 4.58; Si -0.72 0.44 7.37; Si 0.02 -3.79 -6.49; Mo 0.01 1.31 -7.41; Mo 4.31 1.58 -5.98; Mo -5.72 1.83 -4.59; Si -3.59 -4.46 5.00; Si 2.15 2.72 -6.91; Si -0.73 -4.72 6.41; Si 3.57 3.22 6.41; Mo -2.14 -2.66 -7.41; Si -2.13 -0.08 -7.89; Si -5.00 0.18 -6.49; Si -2.87 -1.01 7.84; Si -0.72 2.97 7.83; Si -2.87 -3.54 7.37; Si 1.43 4.41 7.37; Si 0.01 3.89 -7.89; Mo 2.15 -2.40 8.30; Si 2.84 -1.53 -8.31; Mo -2.87 1.57 8.30; Si -2.15 -5.23 -6.91; Si -2.17 2.45 -8.32; Si 4.29 -1.00 7.83; Si 2.15 0.18 8.79; Mo -5.74 1.83 6.91; Mo 0.71 -2.92 -8.79; Si -0.01 -1.25 9.22; Mo 2.86 1.05 -8.79; Si 0.75 -0.35 -9.29; Mo 2.15 5.29 -7.41; Si 5.02 -0.08 -7.89; Mo 4.29 1.57 8.30; Si -4.32 -1.53 -8.31; Si 0.01 -3.79 8.80; Mo 0.00 1.31 9.72; Mo -4.30 1.05 -8.79; Si 2.14 2.72 9.22; Si -1.42 -1.79 -9.75; Si 0.73 2.18 -9.75; Si -5.01 0.18 8.80; Mo -2.15 -2.66 9.72; Mo -1.42 0.81 -10.18; Si -1.39 -4.32 -9.29; Si 2.90 3.63 -9.29; Si -2.14 -0.08 10.20; Si -2.16 -5.23 9.22; Si 0.01 3.89 10.20; Si 2.84 -1.53 10.63; Si 3.56 -0.58 -10.51; Si -2.17 2.44 10.63; Si -3.61 -0.58 -10.51; Si -1.46 3.40 -10.51; Mo -3.56 -3.16 -10.18; Mo 0.73 4.79 -10.18; Mo 2.15 5.28 9.72; Si 5.02 -0.08 10.20; Si 5.74 -1.79 -9.75; Mo 0.71 -2.92 11.10; Mo 2.85 1.05 11.11; Si -4.32 -1.53 10.63; Si 0.75 -0.35 11.60; Si -0.45 -0.86 -11.74; Mo 1.51 0.62 -11.74; Mo -4.31 1.05 11.11; Si 1.76 -2.14 -11.74; Mo -0.64 -3.35 -11.74; Si 1.70 3.11 -11.74; Si -1.42 -1.79 12.06; Si 0.73 2.18 12.06; Si -3.25 1.83 -11.74; Si -1.40 -4.32 11.60; Si 2.90 3.63 11.60; Si 3.91 1.83 -11.74; Mo -1.42 0.81 12.49; Si -2.59 -4.83 -11.74; Mo 3.66 4.59 -11.74; Si 3.56 -0.58 12.82; Si -3.61 -0.58 12.82; Si -1.46 3.40 12.82; Mo -3.56 -3.16 12.49; Mo 0.73 4.79 12.49; Si 5.74 -1.79 12.06"}, "run_times": ["relaxations with the learned potential PET-MAD, which propose the guest's sites, 3 runs (81 to 162 atoms): 41 to 160 s each on 16 vCPUs (AMD EPYC, Intel Xeon).", "r²SCAN relaxation, 16 runs (81 to 162 atoms): 46 to 611 s each on 8 vCPUs (AMD EPYC, Intel Xeon).", "r²SCAN single point, with a search for lower electronic states, in the DFT code, 4 runs (81 atoms): 222 to 302 s each on 8 vCPUs (AMD EPYC).", "PBEsol stresses of the perfect crystal, for its lattice, in the DFT code (3 atoms): 20 s on 16 vCPUs (AMD EPYC).", "PBEsol single point, with a search for lower electronic states, in the DFT code, 4 runs (81 atoms): 78 to 132 s each on 8 vCPUs (AMD EPYC).", "RPBE stresses of the perfect crystal, for its lattice, in the DFT code (3 atoms): 19 s on 16 vCPUs (AMD EPYC).", "RPBE single point, with a search for lower electronic states, in the DFT code, 4 runs (81 atoms): 88 to 116 s each on 8 vCPUs (AMD EPYC).", "r²SCAN single point, with a search for lower electronic states, in the DFT code, 3 runs (162 atoms): 27 to 47 s each on one H200.", "r²SCAN single point, with a search for lower electronic states, in the DFT code, 6 runs (162 atoms): 374 to 790 s each on 16 vCPUs (AMD EPYC, Intel Xeon).", "PBEsol single point, with a search for lower electronic states, in the DFT code (162 atoms): 149 s on 16 vCPUs (AMD EPYC).", "PBEsol single point, with a search for lower electronic states, in the DFT code, 3 runs (162 atoms): 14 to 18 s each on one H200.", "RPBE single point, with a search for lower electronic states, in the DFT code (162 atoms): 196 s on 16 vCPUs (AMD EPYC).", "RPBE single point, with a search for lower electronic states, in the DFT code, 3 runs (162 to 432 atoms): 17 to 32 s each on one H100.", "RPBE single point, with a search for lower electronic states, in the DFT code, 2 runs (162 atoms): 19 to 22 s each on one H200.", "rev-vdW-DF2 stresses of the perfect crystal, for its lattice, in the DFT code (3 atoms): 36 s on 16 vCPUs (Intel Xeon).", "rev-vdW-DF2 single point, with a search for lower electronic states, in the DFT code, 2 runs (81 atoms): 104 to 112 s each on 8 vCPUs (AMD EPYC).", "r²SCAN relaxation (432 atoms): 14 s on one H100.", "r²SCAN single point, with a search for lower electronic states, in the DFT code, 2 runs (432 atoms): 49 to 69 s each on one H100.", "PBEsol single point, with a search for lower electronic states, in the DFT code, 2 runs (432 atoms): 20 to 35 s each on one H100.", "rev-vdW-DF2 single point, with a search for lower electronic states, in the DFT code, 2 runs (432 atoms): 22 to 34 s each on one H100."]}